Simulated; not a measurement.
{"material": "amorphous SiO₂/largely crystalline HfO₂ with an oxide layer of 50% Ca and 50% Mg, at 10.9×10¹⁴ cations/cm²", "family": "thinner and thicker dipole layers between amorphous silica and largely crystalline hafnia", "design": {"dopant": "Ca", "codopant": "Mg", "share": 50, "cations": 12}, "added_cations_1e14_per_cm2": {"Ca": 5.44, "Mg": 5.44}, "method": "Learned potentials made this structure. NEP89 quenched the two films, and PET-MAD relaxed them, and then, with every mass set to 25 u, melted the middle of the stack at 5000 K, held it at 3200 K for 4.5 ps, cooled it to 1400 K in 9 ps and then to 100 K, and relaxed it. r²SCAN at 500 eV (PAW, Γ point, dipole correction) then relaxed it for up to 12 steps, towards 0.12 eV/Å. Atoms tagged 0 stayed where the potentials put them, and those tagged 2 moved as one body. The undoped stacks' and crystalline oxides' values were calculated beforehand in the DFT code, with the same PAW files. A threshold shift is the vacuum step of a blank, which is the same stack with a layer of HfO₂, less this stack's. The blank's layer has as many cations as this one. What HSE06 adds to the blank is taken from a blank with eight. No cell was tested for whether bonds still join the silica to the hafnia.", "check_against_measurements": "At this dose the method failed its check. With La, Al and Y, mean shifts from the blank were 0.37 V off, where predicting no shift gives 0.29, though the three came out in the measured order. From the stack with no layer, which wasn't the check's zero, they were 0.20 V off. The measured values were interpolated or scaled from other doses, and the other elements and quantities are unchecked at this one. No measured shift was compared for Ca. Measured with Mg alone, in other stacks: −0.2 V (Ritzenthaler et al., ICICDT 2015) and −0.5 V (Sato et al., VLSI Symposium 2008), both at unknown doses.", "limits": "There is no silicon channel, gate metal or fixed charge, and the layer was put at the interface by hand. The potentials have no explicit long-range electrostatics. PET-MAD's energies favour large dipoles more than r²SCAN's do, so it probably exaggerates differences between layers. The slab's free faces can set its gap. The melt's height is fixed by an assumed volume for each oxide, which the added thickness mostly repeats.", "note": "This is one small glass. Its step scatters from glass to glass by 0.6 to 1.2 V, depending on the layer, so only the mean of many is a prediction. A state's shares are as the DFT code divides it among the atoms, and another division would give other shares.", "zero_of_the_shifts": "The blank only adds HfO₂ to HfO₂, which should shift nothing, yet its vacuum step lies 0.41 ± 0.05 V from that of the stack with no layer, for an unknown cause. So the zero of these shifts is unsure by about that much, and those from the blank were mostly more negative than the measured ones.", "threshold_shift_of_all_cells_V": {"mean": -1.0, "standard_error": 0.08, "cells": 127, "mean_from_the_stack_with_no_layer": -0.579}, "r2SCAN": {"vacuum_step_hafnia_less_silica_eV": -0.425, "slab_gap_eV": 3.979, "highest_filled_state_shares": {"Si": 0.0, "O": 0.93, "Hf": 0.04, "Mg": 0.02, "Ca": 0.01}, "lowest_empty_state_shares": {"Si": 0.11, "O": 0.65, "Hf": 0.02, "Mg": 0.1, "Ca": 0.12}, "threshold_shift_V": -1.51, "largest_force_left_eV_per_angstrom": 0.105, "dopants": {"Ca": {"effective_coordination_number": 5.09, "oxygen_bond_angstrom": 2.386, "share_of_its_oxygens_on_Si": 0.82, "share_of_its_oxygens_on_Hf": 0.29}, "Mg": {"effective_coordination_number": 4.12, "oxygen_bond_angstrom": 2.008, "share_of_its_oxygens_on_Si": 0.87, "share_of_its_oxygens_on_Hf": 0.22}}, "Si_O_Si_bridges": 37, "oxygens_on_one_Si": 22, "O_O_bonds": 0}, "structure_from_the_learned_potentials": {"cell_angstrom": [10.5, 10.5, 29.0], "elements": "Si O Si Si Si O O Si O O Si O O O O O Si O Si O O O O Si O Si Si O O O O Si O O O Si Si Si O O O Si Si Si Si O Si O O O O O O Si O O Si O O O O O O O O O Si O O Si O O Hf Hf O O O O Hf O Hf O O O O O O O Hf O O O O Hf Hf O O O Hf Hf O O Hf Hf O O O Hf O O O O O O O Hf Hf O Hf O O O O O O O O Hf O Hf O Hf Hf O O Hf O Hf O Hf O Hf Hf O Mg Mg Mg O Ca O O Mg Mg O O O O O Ca O O Mg Ca O Ca O Ca Ca", "tags": "000101000001100001110101011000110100001110110110101011000011010011101011212221211122111211212222122122212211221122212211112211121211211221221111111111111111111111111111", "positions_angstrom": [[4.517, 4.554, 6.071], [3.075, 4.313, 6.765], [4.161, 9.939, 6.088], [2.819, 1.206, 14.199], [8.043, 7.101, 6.154], [3.062, 9.175, 11.333], [4.951, 3.144, 5.415], [3.866, 0.668, 8.569], [1.1, 3.578, 8.431], [8.564, 9.489, 8.52], [5.426, 1.963, 6.432], [7.088, 0.471, 10.163], [7.537, 1.412, 12.621], [9.339, 2.092, 8.159], [1.422, 2.11, 6.324], [8.844, 5.83, 5.558], [1.598, 0.598, 6.905], [4.239, 1.232, 14.934], [3.909, 10.439, 11.611], [7.02, 8.313, 10.265], [9.036, 8.365, 6.216], [0.892, 7.513, 12.538], [6.899, 2.22, 6.997], [7.939, 3.312, 15.347], [2.257, 0.732, 8.383], [6.609, 6.85, 10.827], [7.99, 9.586, 10.038], [7.51, 6.721, 7.652], [4.508, 1.939, 7.786], [8.569, 0.456, 6.263], [10.305, 8.83, 16.338], [0.416, 2.892, 11.661], [5.689, 4.797, 7.178], [0.207, 1.288, 11.941], [2.621, 10.382, 5.869], [6.006, 6.187, 7.95], [9.541, 4.578, 6.273], [8.461, 1.982, 6.778], [5.515, 6.511, 14.686], [5.845, 6.095, 9.562], [9.146, 9.581, 11.157], [9.264, 9.726, 7.052], [4.724, 7.11, 13.41], [3.079, 8.941, 15.009], [1.624, 3.633, 6.878], [5.45, 10.485, 12.162], [6.416, 1.165, 11.487], [5.227, 0.574, 5.617], [6.746, 2.217, 15.417], [0.638, 4.596, 6.014], [3.323, 6.286, 13.149], [5.017, 7.252, 7.23], [10.153, 3.789, 12.78], [8.862, 8.779, 15.504], [9.304, 4.631, 7.907], [4.519, 5.859, 5.08], [5.155, 7.275, 5.603], [0.322, 10.137, 7.097], [1.813, 10.408, 18.103], [5.38, 7.81, 18.201], [6.736, 7.377, 5.219], [1.91, 3.308, 11.293], [4.384, 8.617, 5.182], [4.37, 9.854, 7.728], [5.545, 7.13, 12.039], [9.822, 3.37, 10.381], [1.818, 6.73, 13.583], [8.979, 3.137, 5.756], [9.016, 9.95, 14.362], [10.008, 3.449, 8.792], [3.172, 1.127, 12.542], [2.111, 7.607, 15.002], [3.673, 2.94, 22.4], [1.956, 6.55, 19.756], [8.916, 1.529, 21.914], [3.675, 1.568, 23.874], [1.926, 4.058, 22.097], [3.692, 2.648, 20.213], [0.174, 2.943, 22.395], [7.1, 2.672, 20.23], [5.418, 1.228, 19.766], [1.888, 7.871, 18.236], [5.422, 1.529, 21.914], [3.671, 6.828, 23.845], [2.078, 5.219, 18.214], [0.188, 7.956, 20.237], [7.228, 0.174, 19.902], [1.928, 9.315, 22.086], [5.423, 6.558, 19.769], [5.429, 2.557, 18.172], [7.174, 4.388, 23.918], [4.065, 0.828, 10.171], [3.67, 4.386, 23.92], [0.177, 8.198, 22.366], [5.422, 5.536, 23.483], [8.922, 4.055, 22.103], [8.94, 2.942, 18.375], [3.68, 9.624, 23.904], [8.926, 0.273, 23.491], [0.156, 9.204, 18.528], [5.422, 4.056, 22.108], [0.176, 4.388, 23.912], [7.176, 8.194, 22.37], [3.634, 3.936, 18.533], [0.173, 6.828, 23.838], [5.419, 6.783, 21.892], [7.51, 4.413, 16.559], [8.924, 6.697, 19.856], [5.431, 9.312, 22.088], [1.926, 6.788, 21.887], [3.628, 0.157, 19.94], [5.379, 5.151, 18.274], [7.171, 1.57, 23.875], [0.178, 9.626, 23.904], [0.176, 1.569, 23.865], [8.968, 1.367, 19.75], [3.678, 8.195, 22.367], [7.171, 6.828, 23.846], [7.043, 3.856, 18.496], [3.671, 7.951, 20.176], [7.447, 9.125, 16.258], [8.893, 7.874, 18.286], [8.918, 6.784, 21.888], [7.18, 9.625, 23.909], [7.378, 5.421, 19.715], [3.688, 5.433, 20.068], [0.158, 0.146, 20.028], [1.925, 5.536, 23.476], [9.021, 0.012, 18.121], [7.171, 2.942, 22.401], [0.212, 2.672, 20.248], [7.171, 9.237, 18.405], [8.923, 5.536, 23.478], [2.15, 10.194, 14.523], [7.129, 7.968, 20.204], [5.429, 0.274, 23.492], [1.93, 1.532, 21.912], [0.317, 3.976, 18.31], [8.926, 9.313, 22.086], [1.929, 0.274, 23.49], [1.651, 2.196, 14.633], [1.875, 1.293, 19.763], [3.638, 9.222, 18.468], [5.423, 10.346, 18.19], [3.684, 2.716, 11.249], [0.378, 3.76, 14.732], [4.966, 2.581, 16.134], [3.764, 8.979, 16.42], [7.809, 3.708, 11.959], [10.439, 4.837, 16.599], [3.837, 4.059, 16.516], [7.297, 5.94, 15.234], [0.224, 6.674, 15.971], [9.375, 2.565, 15.36], [7.846, 4.412, 14.104], [1.883, 2.643, 18.225], [0.013, 5.457, 19.656], [4.256, 8.646, 13.884], [9.543, 6.125, 12.875], [7.797, 5.948, 11.415], [5.681, 2.598, 11.296], [9.139, 0.397, 12.648], [0.913, 9.485, 11.408], [8.848, 7.203, 14.967], [4.124, 6.272, 16.52], [0.885, 5.626, 14.281], [0.124, 0.723, 15.774], [6.362, 0.171, 14.627]]}, "structure_after_r2SCAN": {"cell_angstrom": [10.5, 10.5, 29.0], "elements": "Si O Si Si Si O O Si O O Si O O O O O Si O Si O O O O Si O Si Si O O O O Si O O O Si Si Si O O O Si Si Si Si O Si O O O O O O Si O O Si O O O O O O O O O Si O O Si O O Hf Hf O O O O Hf O Hf O O O O O O O Hf O O O O Hf Hf O O O Hf Hf O O Hf Hf O O O Hf O O O O O O O Hf Hf O Hf O O O O O O O O Hf O Hf O Hf Hf O O Hf O Hf O Hf O Hf Hf O Mg Mg Mg O Ca O O Mg Mg O O O O O Ca O O Mg Ca O Ca O Ca Ca", "tags": "000101000001100001110101011000110100001110110110101011000011010011101011212221211122111211212222122122212211221122212211112211121211211221221111111111111111111111111111", "positions_angstrom": [[4.517, 4.554, 6.071], [3.075, 4.313, 6.765], [4.161, 9.939, 6.088], [2.882, 1.333, 14.148], [8.043, 7.101, 6.154], [3.107, 9.281, 11.324], [4.951, 3.144, 5.415], [3.866, 0.668, 8.569], [1.1, 3.578, 8.431], [8.564, 9.489, 8.52], [5.426, 1.963, 6.432], [7.115, 0.504, 10.115], [7.628, 1.492, 12.534], [9.339, 2.092, 8.159], [1.422, 2.11, 6.324], [8.844, 5.83, 5.558], [1.598, 0.598, 6.905], [4.303, 1.375, 14.88], [3.96, 10.539, 11.604], [7.02, 8.346, 10.218], [9.036, 8.365, 6.216], [0.957, 7.574, 12.392], [6.899, 2.22, 6.997], [8.019, 3.494, 15.291], [2.257, 0.732, 8.383], [6.648, 6.88, 10.783], [7.999, 9.613, 10.031], [7.51, 6.721, 7.652], [4.508, 1.939, 7.786], [8.569, 0.456, 6.263], [10.353, 8.99, 16.258], [0.494, 2.94, 11.613], [5.689, 4.797, 7.178], [0.311, 1.328, 11.832], [2.621, 10.382, 5.869], [6.006, 6.187, 7.95], [9.541, 4.578, 6.273], [8.461, 1.982, 6.778], [5.588, 6.611, 14.61], [5.853, 6.102, 9.553], [9.158, 9.611, 11.141], [9.264, 9.726, 7.052], [4.775, 7.192, 13.348], [3.124, 9.053, 14.901], [1.624, 3.633, 6.878], [5.508, 10.581, 12.132], [6.478, 1.241, 11.431], [5.227, 0.574, 5.617], [6.793, 2.436, 15.288], [0.638, 4.596, 6.014], [3.381, 6.364, 13.08], [5.017, 7.252, 7.23], [10.23, 3.826, 12.736], [8.922, 8.946, 15.417], [9.304, 4.631, 7.907], [4.519, 5.859, 5.08], [5.155, 7.275, 5.603], [0.322, 10.137, 7.097], [1.818, 10.628, 17.966], [5.411, 8.011, 18.092], [6.736, 7.377, 5.219], [1.964, 3.399, 11.208], [4.384, 8.617, 5.182], [4.37, 9.854, 7.728], [5.592, 7.169, 11.982], [9.836, 3.392, 10.371], [1.872, 6.826, 13.471], [8.979, 3.137, 5.756], [9.079, 10.135, 14.313], [10.008, 3.449, 8.792], [3.254, 1.257, 12.503], [2.13, 7.742, 14.868], [3.683, 3.176, 22.281], [1.966, 6.763, 19.648], [8.926, 1.766, 21.796], [3.685, 1.804, 23.756], [1.935, 4.294, 21.979], [3.705, 2.87, 20.086], [0.184, 3.18, 22.277], [7.1, 2.893, 20.119], [5.429, 1.442, 19.647], [1.892, 8.078, 18.131], [5.431, 1.766, 21.795], [3.68, 7.064, 23.726], [2.08, 5.426, 18.109], [0.195, 8.178, 20.126], [7.248, 0.397, 19.774], [1.938, 9.551, 21.967], [5.444, 6.774, 19.662], [5.459, 2.757, 18.049], [7.183, 4.625, 23.8], [4.102, 0.89, 10.146], [3.68, 4.622, 23.802], [0.186, 8.434, 22.248], [5.431, 5.772, 23.365], [8.932, 4.291, 21.985], [8.95, 3.153, 18.282], [3.689, 9.86, 23.786], [8.936, 0.51, 23.373], [0.175, 9.403, 18.43], [5.431, 4.292, 21.989], [0.185, 4.624, 23.794], [7.186, 8.431, 22.252], [3.637, 4.149, 18.412], [0.182, 7.064, 23.719], [5.429, 7.019, 21.773], [7.542, 4.602, 16.473], [8.935, 6.914, 19.751], [5.44, 9.549, 21.97], [1.935, 7.024, 21.769], [3.632, 0.377, 19.809], [5.397, 5.354, 18.178], [7.18, 1.806, 23.757], [0.187, 9.862, 23.786], [0.185, 1.805, 23.746], [8.986, 1.581, 19.633], [3.687, 8.432, 22.249], [7.18, 7.064, 23.728], [7.055, 4.065, 18.405], [3.686, 8.177, 20.053], [7.49, 9.28, 16.152], [8.905, 8.084, 18.178], [8.927, 7.021, 21.77], [7.19, 9.861, 23.791], [7.394, 5.648, 19.599], [3.702, 5.658, 19.946], [0.176, 0.363, 19.913], [1.935, 5.772, 23.358], [9.053, 0.235, 17.995], [7.18, 3.178, 22.282], [0.236, 2.901, 20.124], [7.19, 9.443, 18.301], [8.933, 5.772, 23.36], [2.221, 10.321, 14.433], [7.144, 8.199, 20.089], [5.438, 0.51, 23.374], [1.939, 1.768, 21.794], [0.324, 4.184, 18.205], [8.935, 9.549, 21.968], [1.938, 0.51, 23.371], [1.709, 2.32, 14.566], [1.886, 1.512, 19.64], [3.651, 9.43, 18.354], [5.435, 10.551, 18.071], [3.748, 2.799, 11.185], [0.438, 3.887, 14.676], [5.01, 2.788, 16.025], [3.787, 9.08, 16.32], [7.888, 3.767, 11.942], [10.447, 5.029, 16.49], [3.873, 4.272, 16.403], [7.396, 6.12, 15.144], [0.309, 6.854, 15.87], [9.436, 2.721, 15.354], [7.991, 4.588, 14.038], [1.884, 2.845, 18.087], [0.017, 5.685, 19.53], [4.306, 8.728, 13.796], [9.611, 6.204, 12.784], [7.859, 5.993, 11.332], [5.751, 2.673, 11.232], [9.237, 0.482, 12.582], [0.95, 9.517, 11.228], [8.921, 7.386, 14.847], [4.231, 6.478, 16.458], [0.936, 5.736, 14.176], [0.196, 0.892, 15.792], [6.475, 0.36, 14.576]]}, "run_times": ["melt and quench of 2 cells with the learned potential PET-MAD, 64 runs (168 atoms): 3,122 to 6,261 s each on 4 vCPUs (AMD EPYC, Intel Xeon).", "r²SCAN relaxation, 127 runs (168 atoms): 114 to 1,164 s each on 16 vCPUs (AMD EPYC, Intel Xeon).", "HSE06 single point, 4 runs (168 atoms): 612 to 856 s each on 16 vCPUs (AMD EPYC, Intel Xeon)."]}